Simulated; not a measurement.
{"fragment": "AlH(CH3)Cl", "formula": "AlCH4Cl", "face": "Ni₂Al₃(10-11)", "about": "Part of a network of reactions for the thermal atomic layer deposition of Ni2Al3 on itself. The slab was cut from the crystal at rev-vdW-DF2's lattice (a = 4.023, c = 4.895 Å), and is 8.5 Å thick, with its lowest 56% of atoms held and Al outermost. In rev-vdW-DF2 it had the lowest surface energy of 27 endings of 9 low-index faces that aren't polar, each in its smallest cell, at chemical potentials midway between those of the film's equilibria with its two neighbouring solids. In rev-vdW-DF2's tests of this slab with Cl, CO and an adatom, a finer k-mesh than the energies' moved an energy of adsorption by up to 0.01 eV (0.9%), a wider cell (where the site was the same) by 0.01 eV (0.9%), and more held layers by 0.04 eV (2.9%), where the percentages are of those energies' mean size.", "method": "Plane-wave PAW DFT. rev-vdW-DF2 made the structures and vibrations, from starts that learned potentials proposed, and r²SCAN+rVV10, optB88-vdW and RPBE are single points on those structures. optB88-vdW is close kin to rev-vdW-DF2, so their agreement shows little, and RPBE has no dispersion, so it binds large fragments too weakly. A star marks what is adsorbed. Each fragment is alone in its cell on a clean face, where a film that grows is crowded and rough. Energies are electronic, with no zero-point energy unless they say so. The slab is Al60Ni30, with its lowest 50 atoms held, in a cell of 1.21 nm² by 27.5 Å, with a dipole correction. Its k-mesh is 2×2 shifted for structures and 3×3 for energies, which are extrapolated from a Gaussian smearing of 0.2 eV. Each energy had a search for lower electronic states. rev-vdW-DF2's also tested for a magnet, and the other methods have spin only where it found one. Free molecules and solids were relaxed in rev-vdW-DF2 too, in cells and meshes of their own, and each method has one cutoff for them and the slab. Atoms count as bonded within 1.22 times the sum of their covalent radii plus 0.1 Å, and hollows of different stacking aren't told apart. Wavenumbers are with the slab held still, so by the reduced mass the stretch of a bond to one of its atoms is too low, by up to about half where that atom is much the lighter.", "search": "The learned potential PET-MAD relaxed 112 starts, which were made by docking it at random sites. It then tried 64 changes to the lowest. Another learned potential relaxed 144 more starts. DFT relaxed 5 of the proposed structures.", "known_errors": ["Against 9 binding energies of H, O and small molecules on Ru, Rh and Ir, derived from measurements, the mean absolute error was 0.33 eV (29% of the mean size) in rev-vdW-DF2, 0.49 (43%) in r²SCAN+rVV10, 0.33 (29%) in optB88-vdW and 0.29 (25%) in RPBE. In rev-vdW-DF2, all of them were too strong. RPBE's error is mostly that of NH₃ and two alkanes, which it binds too weakly or not at all. In rev-vdW-DF2, 7 differences between them of over 0.2 eV (0.61 on average) were 25% off, and 100% had the right sign. So rev-vdW-DF2 missed our pass mark (0.2 eV and 25%, with differences under 50% off and 85% right in sign). Trends between faces are barely tested. No measured case had a halogen, a precursor or a large ligand, or was on Mo or a compound.", "In all 26 whole reactions that were checked against tabulated enthalpies (of metal halides, carbonyls and RuO₄), all four methods put the way from the gaseous precursor to the film too far uphill, by a mean 1.6 to 1.9 eV a molecule (47% to 57% of the mean size). Their spread doesn't show this error, and how it's shared among the steps is unknown.", "A random 75 early fragments were searched again, about three times as hard and from another seed. In rev-vdW-DF2 that found a state over 0.1 eV lower (3% of a mean formation energy) in 6 of them, by at most 0.8 eV. The larger ones among them had had about 50 to 65 starts on PET-MAD, where later ones have 112."], "first_starts_that_became_something_else_on_PET-MAD": {"Al(CH3)Cl* + H*": 9, "AlH(CH3)* + Cl*": 2}, "adsorption_energy_eV": {"reaction": "AlH(CH3)Cl(g) → AlH(CH3)Cl*", "rev-vdW-DF2": -2.3, "r²SCAN+rVV10": -2.44, "optB88-vdW": -2.35, "RPBE": -1.73, "range": "0.71 eV, 32% of their mean size (0.14 eV without RPBE)", "signs": "agree"}, "formation_energy_eV": {"reaction": "Al(solid) + CH4(g) + HCl(g) → AlH(CH3)Cl* + 0.5 H2(g)", "rev-vdW-DF2": -2.32, "r²SCAN+rVV10": -2.39, "optB88-vdW": -2.59, "RPBE": -1.72, "range": "0.87 eV, 39% of their mean size (0.27 eV without RPBE)", "signs": "agree"}, "desorption": {"about": "Whole, by detailed balance with an ideal gas, assuming that every collision sticks with no barrier, on 15 sites a nm². It may react sooner. The adsorbate's atoms vibrate harmonically on a rigid slab, with imaginary modes and those under 50 cm⁻¹ raised to that, which understates the entropy of what is loosely bound.", "°C": [200, 300, 400], "rev-vdW-DF2_zero_point_change_on_adsorbing_eV": 0.03, "free_energy_of_adsorption_at_10_Pa_eV": {"rev-vdW-DF2": [-0.95, -0.68, -0.41], "r²SCAN+rVV10": [-1.1, -0.83, -0.56], "optB88-vdW": [-1.0, -0.74, -0.47], "RPBE": [-0.38, -0.12, 0.15]}, "log10_rate_constant_per_s": {"rev-vdW-DF2": [-6.2, -2.1, 0.8], "r²SCAN+rVV10": [-7.7, -3.4, -0.3], "optB88-vdW": [-6.7, -2.5, 0.4], "RPBE": [-0.1, 2.9, 5.0], "range": [7.6, 6.3, 5.3], "range_without_RPBE": [1.5, 1.3, 1.1]}}, "in_rev-vdW-DF2": {"bonded": "Al to 2 Al; Cl to 1 Al; H to 1 Al", "bonds_to_the_slab_Å": {"Al1–Al(s)": [2.54, 3.02], "Cl6–Al(s)": [2.4], "H7–Al(s)": [1.74]}, "own_bonds_Å": {"Al1–C2": 1.96, "C2–H3": 1.1, "C2–H4": 1.1, "C2–H5": 1.1, "Al1–Cl6": 2.37, "Al1–H7": 1.81}, "bader_charge_e": -1.2, "bader_charges_e": {"Al1": 1.22, "C2": -0.71, "H3": -0.0, "H4": 0.0, "H5": 0.01, "Cl6": -0.89, "H7": -0.82}, "work_function_eV": {"clean": 3.87, "with_it": 4.1}, "largest_move_of_a_slab_atom_Å": 0.34, "wavenumbers_cm-1": "61 72 81 116 122 156 183 227 279 528 623 636 654 1010 1173 1378 1399 1402 2931 3009 3011", "poses_and_their_eV_above_it_on_the_structures_mesh": [["Al to 2 Al; Cl to 1 Al; H to 1 Al", 0.0], ["Al to 2 Al; Cl to 1 Al; H to 1 Al", 0.1], ["Al to 4 Al; Cl to 1 Al; H to 1 Al", 0.13], ["Al to 2 Al; Cl to 1 Al; H to 1 Al", 0.19], ["Al to 4 Al; Cl to 1 Al; H to 1 Al", 0.28]], "structure_Å": "Al1 0.00 0.00 2.40; C2 -0.16 0.61 4.26; H3 -0.72 1.56 4.30; H4 0.84 0.79 4.70; H5 -0.69 -0.12 4.89; Cl6 1.05 -2.12 2.52; H7 -1.71 -0.29 1.90; Al(s) -2.03 -0.34 0.19; Al(s) 0.80 0.61 0.07; Al(s) 1.27 -2.40 0.15"}, "run_times": ["a search for a fragment's poses with the learned potential PET-MAD (97 atoms): 391 s on 16 vCPUs (AMD EPYC).", "relaxations with a learned potential, and not DFT (97 atoms): 15 s on one shared H100.", "rev-vdW-DF2 relaxation of a slab, 6 runs (90 to 97 atoms): 31 to 228 s each on 16 vCPUs (AMD EPYC, Intel Xeon).", "rev-vdW-DF2 single point on a slab, with a search for lower electronic states, 3 runs (90 to 97 atoms): 22 to 587 s each on 16 vCPUs (AMD EPYC, Intel Xeon).", "r²SCAN+rVV10 single point on a slab, with a search for lower electronic states, 2 runs (90 to 97 atoms): 160 to 209 s each on 16 vCPUs (AMD EPYC, Intel Xeon).", "optB88-vdW single point on a slab, with a search for lower electronic states, 2 runs (90 to 97 atoms): 44 to 123 s each on 16 vCPUs (AMD EPYC, Intel Xeon).", "RPBE single point on a slab, with a search for lower electronic states, 2 runs (90 to 97 atoms): 73 to 205 s each on 16 vCPUs (Intel Xeon).", "rev-vdW-DF2 force constants of an adsorbate by finite differences in the DFT code, 2 runs (97 atoms): 269 to 554 s each on 16 vCPUs (AMD EPYC)."]}